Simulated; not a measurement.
{"formula": "ScAl3C3", "space_group": "P6_3/mmc", "property": "point defect", "of": {"defect": "Al on C's site", "site": ["C", "4f", "1/3", "2/3", 0.0869]}, "method": {"name": "r²SCAN supercell at one k-point, searched from several starting structures in PBEsol, corrected for its size, and set against HSE06's band edges", "program": "VASP 6.6.1, with our DFT code for the band edges and the permittivity, and pydefect 0.10.1 for the correction", "known_error": "This sort of defect wasn't checked systematically, but donors' levels deeper than 0.1 eV were 0.4 eV from measured ones on average, and anion vacancies' 0.6 eV; formation energies were 0.5 eV off for Schottky and Frenkel pairs, nearly all in halides, and a like calculation of neutral oxygen vacancies was 0.8 eV off."}, "notes": ["The remaining notes are on the crystal's structure and ground state.", "In an intermetallic compound, boride, carbide or silicide of a transition metal, the gap in r²SCAN can be too wide as well as too narrow."], "caution": "Some of these results are doubtful; see the notes after them.", "structure": {"cell": {"a": 3.346, "c": 16.722}, "sites": [["Sc", "2a", 0, 0, 0], ["Al", "2c", "1/3", "2/3", 0.25], ["Al", "4f", "1/3", "2/3", 0.6295], ["C", "2d", "1/3", "2/3", 0.75], ["C", "4f", "1/3", "2/3", 0.0869]], "relaxed_in": "r²SCAN", "starting_structure": "a measured one from the Crystallography Open Database"}, "values": {"host_band_gap_eV": 0.74, "stable_charges": [3, 2, 1, 0, -1], "further_charges_may_be_stable": true, "transition_levels": [{"charges": "+3/+2", "above_valence_band_eV": 0.33, "below_conduction_band_eV": 0.42}, {"charges": "+2/+1", "above_valence_band_eV": 0.36, "below_conduction_band_eV": 0.39}, {"charges": "+1/0", "above_valence_band_eV": 0.41, "below_conduction_band_eV": 0.33}, {"charges": "0/-1", "above_valence_band_eV": 0.71, "below_conduction_band_eV": 0.03}], "formation_energy_with_fermi_level_at_valence_band_top_eV": {"+3": 3.46, "+2": 3.78, "+1": 4.14, "0": 4.55, "-1": 5.27}, "formation_energy_with_fermi_level_in_mid_gap_eV": 4.51, "growth_for_these_energies": {"favours_the_defect": "most", "chemical_potentials_from_elements_at_0_K_eV": {"Al": -0.01, "C": -0.51}, "in_equilibrium_with": ["solid Al₄C₃ from the Materials Project", "solid ScAl₃ from the Materials Project"]}, "opposite_growth": {"chemical_potentials_from_elements_at_0_K_eV": {"Al": -0.68, "C": 0.0}, "in_equilibrium_with": ["elemental C", "solid Sc₂Al₂C₃ from our own calculations"], "adds_to_formation_energy_eV": 1.17}, "unpaired_electrons": {"+3": 0, "+2": 1, "+1": 0, "0": 1, "-1": 0}}, "ground_state": {"method": "r²SCAN", "program": "our DFT code", "energy_above_hull_meV_per_atom": 0, "magnetic_order": "none"}, "notes_on_the_results": {"notes": ["Charges from +3 to −1 were calculated, in a supercell of 126 atoms whose images lie 10.0 Å apart. There, at one mean-value k-point, away from Γ, VASP relaxed 16 defect structures with PBEsol, and then, with r²SCAN, the best at each charge that the defect held. A relaxation stops, often at its first step in the second functional, once it is predicted to gain under 4 meV more in the first or 8 meV in the second, and that gain is counted. One that runs out of steps may have up to 50 meV left. The size correction (after Kumagai and Oba) uses a static permittivity of 22 to over 200 by axis. Of two sites it is on the one that is lowest at a charge of −1, by 3.96 eV in PBEsol. Its other charges were started only there, and on another site its levels may differ.", "Aligned by the mean electrostatic potential, HSE06's valence-band top lies 0.35 eV below r²SCAN's, and its conduction-band bottom 0.10 eV above r²SCAN's, whose gap is 0.29 eV with the supercell's settings. Unless it is said below, a deep level stays put while those edges move, so its depth changes by that edge's shift.", "At a charge of −1, it has 4 Al at 2.38 to 2.57 Å and 3 Sc at 2.54 Å, where C had 4 Al at 2.06 to 2.73 Å and 3 Sc at 2.42 Å. At a charge of 0, with one unpaired electron and 52% of the atoms' spin on one Al, one Sc and two C, it has 4 Al at 2.40 to 2.59 Å and 3 Sc at 2.55 to 2.58 Å, where C had 4 Al at 2.06 to 2.73 Å and 3 Sc at 2.42 Å. At a charge of +1, it has 4 Al at 2.42 to 2.59 Å and 3 Sc at 2.60 Å, where C had 4 Al at 2.06 to 2.73 Å and 3 Sc at 2.42 Å. At a charge of +2, with one unpaired electron, it has 4 Al at 2.39 to 2.73 Å and 3 Sc at 2.73 Å, where C had 4 Al at 2.06 to 2.73 Å and 3 Sc at 2.42 Å, and lies 0.3 Å off the site. At a charge of +3, it has 4 Al at 2.43 to 2.55 Å, 2 C at 2.45 to 2.95 Å and 3 Sc at 2.88 to 3.15 Å, where C had 4 Al at 2.06 to 2.73 Å and 3 Sc at 2.42 Å, and lies 0.8 Å off the site, and one Al atom has moved 0.8 Å away from the defect's site.", "Not every starting structure settled in the search for a distortion that traps an electron at a charge of +1, so a lower state at a charge of 0 may have been missed.", "The level (+3/+2) lies inside r²SCAN's own valence band, and would leave the gap if it moved with that edge to HSE06's. The level (0/−1) lies inside r²SCAN's own conduction band, and would leave the gap if it moved with that edge to HSE06's. The level (0/−1) lies so near the conduction-band bottom that the charge −1 may not be stable. The charges +2 and +1 are stable by 0.03 eV at most, which is within this method's error, so they may not all be stable. No charge more positive than +3 was calculated, though it may reach one, so a level may be missing, and the formation energy too high. Only the nearest neighbours are listed, so longer bonds may be left out."]}, "run_times": {"this_property": ["Our DFT code, r²SCAN single point (14 atoms, 98 k-points): 6 s on 4 vCPUs (AMD EPYC).", "Our DFT code, HSE06 single point (14 atoms, 128 k-points): 22 s on 16 vCPUs (AMD EPYC).", "Our DFT code, r²SCAN single point with band energies (14 atoms, 162 k-points, bands at 4 k-points): 6 s on 4 vCPUs (AMD EPYC).", "Our DFT code, r²SCAN DFPT Γ-point phonons, permittivity and Born charges with their ground state (14 atoms, 128 k-points, 363-point k-mesh for the density and further k-points of its own for the field's response): 25 s on 16 vCPUs (AMD EPYC).", "Our DFT code, r²SCAN DFPT Γ-point phonons with their ground state (14 atoms, 507 k-points): 32 s on 16 vCPUs (AMD EPYC).", "pydefect, finite-size charge corrections, 18 runs: 3 to 7 s each on 4 vCPUs (AMD EPYC), summing to 91 s.", "Its runs, timed or not, include those on the perfect crystal, and any on an element, but not those behind its hull of competing phases."]}}